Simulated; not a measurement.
{"formula": "RhIrPdPt", "space_group": "R3m", "property": "Bader charges", "method": {"name": "r²SCAN, with Bader's analysis of the density", "program": "our DFT code", "known_error": "In our tests on over 100 crystals, our DFT code's and VASP's mean charges of an element differed by 0.01 e in the median, and by about 0.3 e at most, in perchlorates, where our DFT code's match a calculation with all the electrons."}, "notes": ["A Bader charge is not an oxidation state: in a salt it's usually smaller, and in an alloy it also counts how the atoms share the space.", "Our own script averages the atoms' charges, and gives any maximum of the density on a bond between two like atoms of a non-metal or metalloid to those atoms.", "Electrons between the atoms, as in an electride, count as an atom's unless the density has a maximum there.", "The values leave out spin–orbit coupling."], "structure": {"cell": {"a": 2.734, "c": 26.951}, "sites": [["Rh", "3a", 0, 0, 0], ["Ir", "3a", 0, 0, 0.4117], ["Pd", "3a", 0, 0, 0.1627], ["Pt", "3a", 0, 0, 0.5829]], "relaxed_in": "r²SCAN", "starting_structure": "a calculated one from the Alexandria database"}, "values": {"mean_charges_e": {"Rh": 0.16, "Ir": -0.04, "Pd": 0.04, "Pt": -0.16}, "mean_basin_volumes_Å3": {"Rh": 13.3, "Ir": 15.0, "Pd": 14.1, "Pt": 15.8}}, "ground_state": {"method": "r²SCAN", "program": "our DFT code", "energy_above_hull_meV_per_atom": 60, "magnetic_order": "none"}, "run_times": {"this_property": ["Our DFT code, r²SCAN single point with Bader charges (4 atoms, 3,456 k-points): 27 s on 4 vCPUs (AMD EPYC)."]}}